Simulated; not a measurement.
{"material": "amorphous SiO₂/largely crystalline HfO₂ with an oxide layer of 50% La and 50% Lu, at 3.6×10¹⁴ cations/cm²", "family": "thinner and thicker dipole layers between amorphous silica and largely crystalline hafnia", "design": {"dopant": "Lu", "codopant": "La", "share": 50, "cations": 4}, "added_cations_1e14_per_cm2": {"La": 1.81, "Lu": 1.81}, "method": "Learned potentials made this structure. NEP89 quenched the two films, and PET-MAD relaxed them, and then, with every mass set to 25 u, melted the middle of the stack at 5000 K, held it at 3200 K for 4.5 ps, cooled it to 1400 K in 9 ps and then to 100 K, and relaxed it. r²SCAN at 500 eV (PAW, Γ point, dipole correction) then relaxed it for up to 12 steps, towards 0.12 eV/Å. Atoms tagged 0 stayed where the potentials put them, and those tagged 2 moved as one body. The undoped stacks' and crystalline oxides' values were calculated beforehand in the DFT code, with the same PAW files. A threshold shift is the vacuum step of a blank, which is the same stack with a layer of HfO₂, less this stack's. The blank's layer has as many cations as this one. What HSE06 adds to the blank is taken from a blank with eight. No cell was tested for whether bonds still join the silica to the hafnia.", "check_against_measurements": "At this dose the method failed its check. With La, Al and Y, mean shifts from the blank were 0.165 V off, where predicting no shift gives 0.166, though the three came out in the measured order. From the stack with no layer, which wasn't the check's zero, they were 0.05 V off. The measured values were interpolated or scaled from other doses, and the other elements and quantities are unchecked at this one. Measured with La alone, in other stacks: −55 mV for each 10¹⁴/cm² (Suarez-Segovia et al., IEEE Electron Device Letters), and −0.35 V from a cap of unknown dose (Sato et al., VLSI Symposium 2008). No measured shift was compared for Lu.", "limits": "There is no silicon channel, gate metal or fixed charge, and the layer was put at the interface by hand. The potentials have no explicit long-range electrostatics. PET-MAD's energies favour large dipoles more than r²SCAN's do, so it probably exaggerates differences between layers. The slab's free faces can set its gap. The melt's height is fixed by an assumed volume for each oxide, which the added thickness mostly repeats.", "note": "This is one small glass. Its step scatters from glass to glass by 0.6 to 1.2 V, depending on the layer, so only the mean of many is a prediction. A state's shares are as the DFT code divides it among the atoms, and another division would give other shares.", "zero_of_the_shifts": "The blank only adds HfO₂ to HfO₂, which should shift nothing, yet its vacuum step lies 0.21 ± 0.05 V from that of the stack with no layer, for an unknown cause. So the zero of these shifts is unsure by about that much, and those from the blank were mostly more negative than the measured ones.", "threshold_shift_of_all_cells_V": {"mean": -0.319, "standard_error": 0.07, "cells": 128, "mean_from_the_stack_with_no_layer": -0.106}, "r2SCAN": {"vacuum_step_hafnia_less_silica_eV": -1.591, "slab_gap_eV": 4.571, "highest_filled_state_shares": {"O": 0.93, "Si": 0.03, "Hf": 0.01, "Lu": 0.03, "La": 0.01}, "lowest_empty_state_shares": {"O": 0.38, "Si": 0.0, "Hf": 0.44, "Lu": 0.05, "La": 0.13}, "threshold_shift_V": 0.188, "largest_force_left_eV_per_angstrom": 0.065, "dopants": {"La": {"effective_coordination_number": 4.66, "oxygen_bond_angstrom": 2.38, "share_of_its_oxygens_on_Si": 0.36, "share_of_its_oxygens_on_Hf": 0.64}, "Lu": {"effective_coordination_number": 5.11, "oxygen_bond_angstrom": 2.178, "share_of_its_oxygens_on_Si": 0.64, "share_of_its_oxygens_on_Hf": 0.55}}, "Si_O_Si_bridges": 42, "oxygens_on_one_Si": 12, "O_O_bonds": 0}, "structure_from_the_learned_potentials": {"cell_angstrom": [10.5, 10.5, 28.0], "elements": "O O O Si O Si Si Si Si O O O Si O O Si O O Si O Si O O Si O Si O Si O Si O O O O O Si O O Si O Si O O O O O O Si O O O O O O O Si O Si Si Si Si O Si O O O O O Si O O O O Hf O Hf Hf O O O O O O O O O Hf Hf O O O Hf O Hf O O O O Hf O Hf O O O Hf O Hf Hf O O O O Hf Hf Hf O Hf Hf O Hf O O O Hf Hf Hf O O O Hf O Hf O O O O O O O O Hf O O O O Lu O O La O Lu O La O", "tags": "1010011110010111110000110000100011111101010100100001000111101011010101002212212212222111212111222221221121112122122111121111221212211121211112221111111111", "positions_angstrom": [[2.729, 5.131, 10.503], [8.64, 5.703, 7.719], [1.924, 9.695, 9.224], [5.654, 4.928, 6.909], [6.681, 10.021, 9.018], [5.363, 0.393, 8.89], [9.505, 4.563, 14.035], [3.663, 4.738, 11.787], [1.547, 4.769, 9.452], [6.353, 4.644, 8.355], [8.553, 8.902, 7.6], [0.603, 1.492, 12.636], [1.719, 0.686, 8.7], [8.018, 10.064, 12.662], [9.769, 6.102, 11.246], [8.716, 9.284, 11.424], [4.841, 1.061, 10.275], [9.846, 8.425, 12.216], [2.967, 1.622, 6.131], [2.766, 3.223, 5.82], [8.082, 9.222, 9.098], [2.188, 3.916, 8.188], [7.864, 8.217, 10.4], [1.644, 0.848, 11.583], [8.873, 7.211, 5.572], [7.969, 4.474, 8.566], [9.904, 9.843, 5.56], [2.728, 4.519, 6.773], [9.289, 3.92, 12.54], [0.227, 0.651, 6.101], [0.451, 7.987, 6.941], [4.494, 1.259, 5.637], [9.57, 1.019, 18.246], [9.14, 10.143, 10.072], [8.275, 4.295, 10.116], [3.198, 8.729, 9.154], [1.472, 1.461, 10.09], [3.895, 8.922, 13.308], [8.563, 2.838, 6.178], [4.6, 3.481, 11.356], [8.208, 5.837, 6.148], [5.452, 1.408, 12.888], [2.876, 1.287, 7.725], [9.577, 4.706, 18.644], [8.455, 3.114, 7.792], [5.592, 3.574, 6.044], [3.019, 1.598, 12.162], [9.53, 8.482, 6.387], [0.432, 0.506, 7.716], [6.58, 5.996, 6.101], [1.726, 0.815, 5.438], [3.495, 8.214, 10.67], [4.114, 5.325, 7.035], [0.811, 6.047, 8.727], [7.326, 1.817, 5.762], [9.312, 6.941, 12.556], [1.97, 7.306, 12.797], [4.61, 1.895, 11.649], [2.805, 8.508, 12.153], [1.43, 6.865, 7.475], [7.788, 9.924, 14.302], [1.761, 5.754, 6.324], [9.567, 4.526, 11.056], [0.389, 3.976, 10.283], [8.563, 4.352, 5.492], [4.501, 5.899, 12.467], [5.712, 1.647, 7.876], [4.354, 9.664, 8.499], [5.797, 2.002, 6.305], [7.755, 6.866, 12.915], [2.737, 7.598, 8.106], [9.898, 2.016, 5.797], [8.225, 3.027, 20.748], [9.699, 10.026, 22.133], [7.057, 10.007, 17.118], [9.701, 3.026, 22.133], [1.862, 8.276, 21.03], [6.935, 8.182, 18.906], [0.495, 4.774, 22.5], [2.975, 6.526, 20.745], [9.279, 3.007, 16.871], [5.696, 6.528, 20.551], [8.554, 1.278, 22.561], [3.302, 4.776, 22.559], [8.223, 6.529, 20.749], [1.823, 9.793, 11.862], [5.42, 3.044, 18.42], [0.135, 6.488, 18.376], [0.494, 8.277, 22.503], [2.604, 4.217, 13.009], [5.695, 10.026, 20.552], [5.502, 10.064, 18.379], [4.022, 3.064, 16.912], [1.737, 2.56, 13.819], [0.448, 3.026, 20.545], [5.743, 1.276, 22.508], [2.977, 3.026, 20.744], [8.554, 8.278, 22.562], [4.449, 3.025, 22.135], [4.434, 8.228, 18.314], [7.112, 1.278, 21.037], [3.301, 1.277, 22.558], [1.54, 3.034, 16.909], [1.579, 8.207, 18.851], [7.114, 4.777, 21.035], [9.624, 8.476, 18.198], [5.631, 6.583, 18.473], [0.388, 10.012, 18.48], [0.446, 10.025, 20.546], [6.852, 4.81, 18.816], [0.446, 6.527, 20.546], [8.555, 4.779, 22.56], [8.043, 8.158, 16.957], [7.11, 8.278, 21.038], [1.864, 4.775, 21.03], [1.599, 1.315, 18.895], [2.794, 4.705, 17.18], [2.877, 1.329, 17.122], [1.593, 4.785, 18.882], [4.446, 10.026, 22.136], [9.132, 6.428, 16.94], [1.539, 10.178, 16.86], [6.548, 6.679, 16.652], [8.141, 4.662, 17.073], [1.863, 1.277, 21.029], [9.699, 6.527, 22.132], [8.646, 8.81, 15.156], [5.743, 4.776, 22.505], [10.084, 6.141, 13.804], [4.446, 6.525, 22.135], [5.698, 3.026, 20.551], [7.958, 1.408, 16.98], [3.48, 5.924, 15.609], [7.982, 0.858, 15.042], [3.301, 8.276, 22.557], [2.826, 1.426, 14.97], [0.494, 1.277, 22.5], [6.719, 3.034, 16.889], [4.307, 5.031, 18.455], [6.813, 1.361, 18.855], [0.167, 2.96, 18.388], [2.974, 10.027, 20.745], [8.223, 10.027, 20.748], [5.742, 8.276, 22.51], [8.247, 4.601, 14.991], [4.614, 0.146, 14.316], [4.279, 10.287, 16.562], [4.307, 1.244, 18.637], [2.813, 8.251, 16.745], [6.268, 9.314, 14.436], [1.794, 5.886, 14.224], [0.443, 3.941, 14.566], [5.812, 6.969, 13.944], [1.324, 6.292, 16.753]]}, "structure_after_r2SCAN": {"cell_angstrom": [10.5, 10.5, 28.0], "elements": "O O O Si O Si Si Si Si O O O Si O O Si O O Si O Si O O Si O Si O Si O Si O O O O O Si O O Si O Si O O O O O O Si O O O O O O O Si O Si Si Si Si O Si O O O O O Si O O O O Hf O Hf Hf O O O O O O O O O Hf Hf O O O Hf O Hf O O O O Hf O Hf O O O Hf O Hf Hf O O O O Hf Hf Hf O Hf Hf O Hf O O O Hf Hf Hf O O O Hf O Hf O O O O O O O O Hf O O O O Lu O O La O Lu O La O", "tags": "1010011110010111110000110000100011111101010100100001000111101011010101002212212212222111212111222221221121112122122111121111221212211121211112221111111111", "positions_angstrom": [[2.726, 5.177, 10.493], [8.64, 5.703, 7.719], [1.962, 9.701, 9.226], [5.654, 4.928, 6.909], [6.681, 10.021, 9.018], [5.356, 0.367, 8.827], [9.763, 4.632, 13.852], [3.832, 4.807, 11.641], [1.565, 4.777, 9.432], [6.353, 4.644, 8.355], [8.553, 8.902, 7.6], [0.852, 1.586, 12.745], [1.719, 0.686, 8.7], [8.368, 10.183, 12.501], [9.885, 6.094, 11.067], [8.946, 9.316, 11.285], [4.774, 1.028, 10.181], [10.132, 8.447, 11.965], [2.967, 1.622, 6.131], [2.766, 3.223, 5.82], [8.082, 9.222, 9.098], [2.188, 3.916, 8.188], [7.962, 8.241, 10.403], [1.822, 0.969, 11.606], [8.873, 7.211, 5.572], [7.969, 4.474, 8.566], [9.904, 9.843, 5.56], [2.728, 4.519, 6.773], [9.427, 3.924, 12.435], [0.227, 0.651, 6.101], [0.451, 7.987, 6.941], [4.494, 1.259, 5.637], [10.083, 1.115, 17.904], [9.22, 10.164, 9.914], [8.279, 4.296, 10.11], [3.237, 8.747, 9.101], [1.499, 1.463, 10.1], [4.254, 8.997, 13.195], [8.563, 2.838, 6.178], [4.736, 3.574, 11.083], [8.208, 5.837, 6.148], [5.718, 1.563, 12.616], [2.876, 1.287, 7.725], [10.09, 4.808, 18.342], [8.455, 3.114, 7.792], [5.592, 3.574, 6.044], [3.185, 1.795, 12.067], [9.53, 8.482, 6.387], [0.432, 0.506, 7.716], [6.58, 5.996, 6.101], [1.726, 0.815, 5.438], [3.633, 8.276, 10.609], [4.114, 5.325, 7.035], [0.811, 6.047, 8.727], [7.326, 1.817, 5.762], [9.557, 6.993, 12.365], [2.222, 7.487, 12.848], [4.739, 2.008, 11.465], [3.067, 8.628, 12.117], [1.43, 6.865, 7.475], [8.204, 10.007, 14.121], [1.761, 5.754, 6.324], [9.63, 4.515, 10.951], [0.42, 3.914, 10.188], [8.563, 4.352, 5.492], [4.722, 5.987, 12.206], [5.712, 1.647, 7.876], [4.37, 9.651, 8.372], [5.797, 2.002, 6.305], [8.034, 6.989, 12.817], [2.737, 7.598, 8.106], [9.898, 2.016, 5.797], [8.721, 3.112, 20.404], [10.195, 10.111, 21.788], [7.569, 10.094, 16.859], [10.197, 3.111, 21.788], [2.358, 8.361, 20.685], [7.411, 8.253, 18.577], [0.991, 4.859, 22.156], [3.471, 6.611, 20.401], [9.741, 3.12, 16.575], [6.192, 6.613, 20.207], [9.05, 1.362, 22.217], [3.799, 4.861, 22.215], [8.719, 6.614, 20.404], [2.115, 9.936, 11.903], [5.9, 3.123, 18.115], [0.621, 6.592, 18.036], [0.99, 8.362, 22.159], [2.924, 4.284, 12.978], [6.191, 10.111, 20.207], [5.99, 10.127, 18.062], [4.499, 3.134, 16.619], [2.068, 2.643, 13.857], [0.944, 3.11, 20.2], [6.239, 1.361, 22.164], [3.473, 3.111, 20.4], [9.05, 8.363, 22.217], [4.945, 3.11, 21.791], [4.9, 8.297, 17.955], [7.608, 1.362, 20.692], [3.798, 1.362, 22.214], [2.019, 3.104, 16.428], [2.061, 8.288, 18.494], [7.61, 4.862, 20.69], [10.096, 8.564, 17.881], [6.088, 6.679, 18.146], [0.863, 10.091, 18.142], [0.942, 10.11, 20.201], [7.331, 4.904, 18.522], [0.942, 6.612, 20.202], [9.051, 4.864, 22.216], [8.515, 8.235, 16.639], [7.606, 8.363, 20.694], [2.36, 4.86, 20.685], [2.093, 1.429, 18.547], [3.326, 4.781, 16.846], [3.386, 1.387, 16.836], [2.099, 4.826, 18.507], [4.942, 10.111, 21.791], [9.619, 6.517, 16.628], [2.012, 10.272, 16.529], [7.029, 6.746, 16.355], [8.59, 4.774, 16.826], [2.359, 1.362, 20.684], [10.195, 6.612, 21.788], [9.196, 8.983, 14.919], [6.24, 4.861, 22.161], [10.36, 6.19, 13.572], [4.943, 6.61, 21.791], [6.194, 3.11, 20.206], [8.431, 1.518, 16.705], [3.986, 6.044, 15.336], [8.321, 0.986, 14.783], [3.797, 8.361, 22.213], [3.343, 1.443, 14.744], [0.99, 1.362, 22.156], [7.183, 3.124, 16.604], [4.8, 5.102, 18.14], [7.31, 1.452, 18.545], [0.676, 3.069, 18.018], [3.47, 10.112, 20.401], [8.719, 10.112, 20.404], [6.238, 8.361, 22.166], [8.502, 4.723, 14.793], [5.101, 0.231, 14.074], [4.777, 10.359, 16.302], [4.812, 1.323, 18.351], [3.287, 8.37, 16.347], [6.715, 9.332, 14.3], [2.033, 5.954, 14.128], [0.686, 4.055, 14.396], [6.048, 6.966, 13.754], [1.784, 6.36, 16.395]]}, "run_times": ["melt and quench of 2 cells with the learned potential PET-MAD, 64 runs (154 atoms): 2,233 to 4,545 s each on 4 vCPUs (AMD EPYC, Intel Xeon).", "r²SCAN relaxation, 128 runs (154 atoms): 103 to 852 s each on 16 vCPUs (AMD EPYC, Intel Xeon).", "HSE06 single point, 4 runs (154 atoms): 422 to 694 s each on 16 vCPUs (AMD EPYC)."]}